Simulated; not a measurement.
{"formula": "C15H19NO5", "space_group": "P-1", "property": "relaxed structure and formation energy", "method": {"name": "r²SCAN+rVV10", "program": "dft", "known_error": "On molecular and organic crystals with hydrogen in our tests, none with a Hubbard U, it put 14 formation energies 0.1 eV per atom below their measured enthalpies, and made volumes 5% too small, on average. Its competing phases and elements may have used any of our builds. Put on one zero, their energies agreed within 0.13 meV per atom in nine of ten, but about one magnetic run in fifty ended in another state."}, "notes": ["The hull is built from a list of measured and predicted phases of these elements, in the same method. Most of those were relaxed by a learned potential and then loosely by DFT, which in a few left the potential's cell as it was.", "The formation energy leaves out zero-point energy, which matters with so much hydrogen.", "The cohesive energy is relative to free atoms, and not to free molecules.", "An organic compound can lie far above the hull and still keep, since its bonds change only over high barriers.", "The groups are judged by their atoms' distances, and leave out bonds to metals.", "A label such as C1 counts that element's sites, in the structure's order.", "The formation energy is relative to graphite, H₂ molecules, O₂ molecules and N₂ molecules.", "Our list of phases has no other structure of this formula, so none was compared.", "In a crystal of molecules, the gap in r²SCAN+rVV10 was typically 35 to 45% narrower than by G₀W₀ in our tests."], "values": {"formation_energy_eV_per_atom": -0.242, "energy_above_hull_meV_per_atom": 244, "cohesive_energy_eV_per_atom": 4.72, "band_gap_eV": 2.47, "gap_is_direct": true, "least_direct_gap_eV": 2.47, "density_g_per_cm3": 1.43, "volume_Å3_per_atom": 8.51, "magnetic_order": "none", "covalent_groups_of_non_metals_per_formula_unit": {"C15H19NO5": 1}, "dimensions_of_bonding": 0, "is_polar": false, "nearest_neighbours_Å": {"H–O": 0.97, "C–H": 1.08, "C–O": 1.22, "O–N": 1.22, "C–C": 1.38}, "neighbours": {"C1 and C5": "1 H at 1.09 to 1.10 Å, 1 O at 1.42 to 1.47 Å and 2 C at 1.52 to 1.53 Å", "C2, C3, C7, C10, C11 and C15": "2 H at 1.09 to 1.10 Å (105 to 106° apart) and 2 C at 1.52 to 1.54 Å (C–C–C 115 to 119°)", "C4": "2 O at 1.22 and 1.33 Å (124° apart) and 1 C at 1.49 Å", "C6": "3 C (2 at 1.40 and 1 at 1.49 Å)", "C8, C9, C12 and C13": "1 H at 1.08 Å and 2 C at 1.38 to 1.40 Å (C–C–C 118 to 120°)", "C14": "2 C at 1.39 Å and 1 N at 1.46 Å", "H1, H2, H3, H4, H5, H6, H7, H8, H9, H10, H11, H12, H13, H14, H15, H17, H18 and H19": "1 C at 1.08 to 1.10 Å", "H16": "1 O at 0.97 Å, facing 1 O at 1.88 Å (O–H···O 172°)", "O1": "2 C at 1.33 and 1.47 Å (115° apart)", "O2": "1 C at 1.22 Å", "O3 and O5": "1 N at 1.22 to 1.23 Å", "O4": "1 H at 0.97 Å and 1 C at 1.42 Å", "N": "2 O at 1.22 and 1.23 Å (123° apart) and 1 C at 1.46 Å"}, "lowest_mixture_of_other_formulas": [{"formula": "C", "share_of_atoms": 0.338}, {"formula": "H2O", "space_group": "R-3", "share_of_atoms": 0.3, "formation_energy_eV_per_atom": -1.067, "structure_is_from": "the Materials Project"}, {"formula": "CH4", "space_group": "I-43m", "share_of_atoms": 0.188, "formation_energy_eV_per_atom": -0.258, "structure_is_from": "the Materials Project"}, {"formula": "NH3·H2O", "space_group": "Pbca", "share_of_atoms": 0.175, "formation_energy_eV_per_atom": -0.675}], "energy_above_that_mixture_meV_per_atom": 244}, "structure": {"cell": {"a": 7.055, "b": 7.186, "c": 15.199, "alpha": 90.18, "beta": 86.51, "gamma": 62.31}, "sites": [["C", "2i", 0.0172, 0.4849, 0.2781], ["C", "2i", 0.0605, 0.8558, 0.6214], ["C", "2i", 0.1429, 0.1177, 0.4205], ["C", "2i", 0.1663, 0.4969, 0.1359], ["C", "2i", 0.2023, 0.3696, 0.6773], ["C", "2i", 0.2013, 0.6261, 0.067], ["C", "2i", 0.2068, 0.4066, 0.3361], ["C", "2i", 0.2166, 0.808, 0.0875], ["C", "2i", 0.2301, 0.5515, 0.9797], ["C", "2i", 0.2491, 0.4491, 0.5904], ["C", "2i", 0.2657, 0.6532, 0.5942], ["C", "2i", 0.2613, 0.9154, 0.0205], ["C", "2i", 0.2689, 0.6599, 0.912], ["C", "2i", 0.2837, 0.8402, 0.9342], ["C", "2i", 0.2905, 0.1781, 0.3631], ["H", "2i", 0.0318, 0.8716, 0.6932], ["H", "2i", 0.0113, 0.353, 0.2452], ["H", "2i", 0.0913, 0.9869, 0.6032], ["H", "2i", 0.0994, 0.2027, 0.4846], ["H", "2i", 0.1284, 0.4635, 0.5454], ["H", "2i", 0.1682, 0.514, 0.3935], ["H", "2i", 0.2054, 0.2175, 0.664], ["H", "2i", 0.1975, 0.8633, 0.1555], ["H", "2i", 0.2235, 0.4069, 0.9659], ["H", "2i", 0.2391, 0.9518, 0.4349], ["H", "2i", 0.2759, 0.0552, 0.0351], ["H", "2i", 0.291, 0.6045, 0.8439], ["H", "2i", 0.3227, 0.6725, 0.5278], ["H", "2i", 0.3381, 0.4159, 0.2978], ["H", "2i", 0.3905, 0.6351, 0.6375], ["H", "2i", 0.3634, 0.2502, 0.7808], ["H", "2i", 0.3416, 0.0786, 0.3027], ["H", "2i", 0.4015, 0.324, 0.5615], ["H", "2i", 0.4372, 0.1353, 0.3971], ["O", "2i", 0.0499, 0.6086, 0.2074], ["O", "2i", 0.2377, 0.3075, 0.1264], ["O", "2i", 0.3208, 0.9017, 0.7868], ["O", "2i", 0.3666, 0.3406, 0.734], ["O", "2i", 0.3524, 0.1063, 0.8828], ["N", "2i", 0.3221, 0.9562, 0.8628]], "relaxed_in": "r²SCAN+rVV10", "before_relaxation": {"source": "a measured one from the Crystallography Open Database", "space_group": "P-1", "cell": {"a": 7.256, "b": 7.402, "c": 15.599, "alpha": 88.92, "beta": 85.4, "gamma": 62.33}, "sites": [["C", "2i", 0.0363, 0.4688, 0.2759], ["C", "2i", 0.0414, 0.8656, 0.6233], ["C", "2i", 0.1489, 0.1156, 0.4172], ["C", "2i", 0.173, 0.4878, 0.1351], ["C", "2i", 0.1798, 0.3917, 0.6827], ["C", "2i", 0.2074, 0.6195, 0.0681], ["C", "2i", 0.2155, 0.3932, 0.3349], ["C", "2i", 0.2217, 0.7941, 0.0892], ["C", "2i", 0.2309, 0.5601, 0.9826], ["C", "2i", 0.2361, 0.4714, 0.599], ["C", "2i", 0.2422, 0.6735, 0.6039], ["C", "2i", 0.258, 0.9074, 0.0251], ["C", "2i", 0.2632, 0.6721, 0.9181], ["C", "2i", 0.2764, 0.8451, 0.9409], ["C", "2i", 0.294, 0.1755, 0.3629], ["H", "2i", 0.0101, 0.8783, 0.6852], ["H", "2i", 0.0339, 0.3504, 0.25], ["H", "2i", 0.0641, 0.9804, 0.6053], ["H", "2i", 0.1019, 0.199, 0.4695], ["H", "2i", 0.1364, 0.4849, 0.5583], ["H", "2i", 0.1692, 0.4812, 0.3858], ["H", "2i", 0.1871, 0.259, 0.6705], ["H", "2i", 0.2068, 0.8345, 0.1465], ["H", "2i", 0.2245, 0.4416, 0.9687], ["H", "2i", 0.2292, 0.975, 0.4339], ["H", "2i", 0.2698, 0.0234, 0.0385], ["H", "2i", 0.276, 0.6333, 0.8607], ["H", "2i", 0.3056, 0.6909, 0.5493], ["H", "2i", 0.331, 0.4068, 0.3053], ["H", "2i", 0.335, 0.662, 0.6475], ["H", "2i", 0.3387, 0.278, 0.7765], ["H", "2i", 0.3424, 0.0895, 0.3114], ["H", "2i", 0.3722, 0.3688, 0.5756], ["H", "2i", 0.4151, 0.1413, 0.3947], ["O", "2i", 0.0735, 0.5884, 0.2073], ["O", "2i", 0.2319, 0.3087, 0.1228], ["O", "2i", 0.3078, 0.9201, 0.7975], ["O", "2i", 0.3344, 0.3619, 0.7406], ["O", "2i", 0.3365, 0.1116, 0.8918], ["N", "2i", 0.3108, 0.9669, 0.8719]]}}, "measured": ["Measured at an unlisted temperature: a = 7.256 Å, b = 7.402 Å, c = 15.599 Å, α = 88.92°, β = 85.40° and γ = 62.33° (Jaseer et al., Chemical communications (Cambridge, England), 2007; COD 7101743). The relaxed volume is 8.0% smaller. In the measured cell, the relaxed fractional coordinates put every atom but H within 0.23 Å of its measured place, and every H within 0.38 Å. A measured place of H is often rough, above all where it was found with X-rays, which hardly see H and put it too near the atom that it is bonded to."], "notes_on_the_results": {"notes": ["DFT reaches this structure both by itself and after a learned potential has taken the relaxation's first steps. No distortion of lower symmetry was looked for, except any that an order of spins or orbitals brings, so the crystal may be unstable against one.", "Its volume ends 8% smaller than in the measured structure from which it began. The calculation leaves out thermal and zero-point expansion.", "The strongest bonds, judged by their lengths, form separate C₁₅H₁₉O₅N groups, and the shortest contact between those is H–O at 1.88 Å. Between atoms other than H it is O–N at 2.80 Å.", "No moments survive from a start with parallel spins.", "The band gap is direct, at the zone-boundary point k = (0.5, 0.5, 0). The valence bands are as high at the zone-boundary point k = (0, 0.5, 0), to within 0.01 eV. Here k is in the reciprocal axes of the conventional cell."]}, "run_times": {"relaxation_and_ground_state": ["The learned potential PET-MAD, first guess at the structure, which DFT may not use (80 atoms): 99 s on 4 vCPUs (AMD EPYC).", "r²SCAN+rVV10 single point, 2 runs (80 atoms, 18 k-points, spin-polarised): 20 to 22 s each on 16 vCPUs (Intel Xeon).", "r²SCAN+rVV10 relaxation, 4 runs (80 atoms): from 10 s (18 k-points, 2 steps) to 63 s (18 k-points, 15 steps) on 16 vCPUs, summing to 2.1 min.", "r²SCAN+rVV10 single point with band energies, 2 runs (80 atoms, 18 k-points): 26 s (bands at 32 k-points) and 45 s (bands at 70 k-points) on 16 vCPUs.", "Together these used 71 vCPU-minutes."]}}